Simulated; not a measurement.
{"formula": "C19H17NS", "space_group": "P-1", "property": "orbital make-up of the electronic states", "method": {"name": "r²SCAN+rVV10, with Löwdin's projections of the states", "program": "our DFT code", "known_error": "In our tests on 61 crystals, our DFT code and VASP agreed within 0.05 eV on a centre and 1 point on a share nine times in ten, but another choice of orbitals often changes a share by 10 to 60% of itself, and typically moves a centre by 0.1 eV, or by 0.3 for an early metal's d and 0.7 for a metal's p."}, "notes": ["Our DFT code projects the states on free atoms' orbitals, made orthogonal by Löwdin's method, and our own script averages over energy, so counts and shares are approximate.", "A shell's centre is the mean energy of the middle 80% of its filled states, over all its element's atoms, and its marks are the means around their 10% and 90% points. Its count includes its share of the bonds, so a formally empty shell has one too.", "What a shell has below the lowest energy that is counted, as in the 2s bands of N, O and F, is left out, so its count can be short.", "Energies are from the valence-band top, and states are counted down to −12 eV. A shell may have gaps between its marks, so its centre is a mean and needn't be a level. Weight in a distant band can pull a mark far out, and the centre too.", "The shares of the highest filled and the lowest empty state are means over any states that are degenerate with them. Those within 0.3 eV can differ, since a flatter band nearby can outweigh that state.", "The rest of the states lies in shells that aren't named, such as most elements' outer s, or in no orbital, as between the atoms.", "The remaining notes are on the crystal's structure and ground state.", "In a crystal of molecules, the gap in r²SCAN+rVV10 was typically 35 to 45% narrower than by G₀W₀ in our tests."], "values": {"filled_shells": {"C 2p": {"electrons_per_atom": 2.9, "centre_eV": -4.57, "lower_mark_eV": -9.4, "upper_mark_eV": -1.0}, "H 1s": {"electrons_per_atom": 0.7, "centre_eV": -5.82, "lower_mark_eV": -9.7, "upper_mark_eV": -3.0}, "N 2p": {"electrons_per_atom": 4.1, "centre_eV": -4.66, "lower_mark_eV": -8.5, "upper_mark_eV": -0.6}, "S 3p": {"electrons_per_atom": 3.8, "centre_eV": -2.17, "lower_mark_eV": -6.3, "upper_mark_eV": 0.0}}, "shares_within_0.3_eV_of_the_valence_band_top_percent": {"S 3p": 66, "C 2p": 22, "N 2p": 7, "H 1s": 3, "the rest": 3}, "shares_within_0.3_eV_of_the_conduction_band_bottom_percent": {"C 2p": 86, "S 3p": 3, "H 1s": 1, "N 2p": 1, "the rest": 9}, "shares_of_the_highest_filled_state_percent": {"S 3p": 68, "C 2p": 22, "N 2p": 5, "H 1s": 3, "the rest": 3}, "shares_of_the_lowest_empty_state_percent": {"C 2p": 87, "H 1s": 2, "S 3p": 2, "the rest": 10}}, "structure": {"cell": {"a": 8.882, "b": 8.688, "c": 10.601, "alpha": 84.67, "beta": 73.25, "gamma": 63.49}, "sites": [["C", "2i", 0.0137, 0.1832, 0.3301], ["C", "2i", 0.0233, 0.3356, 0.2872], ["C", "2i", 0.113, 0.537, 0.7563], ["C", "2i", 0.1314, 0.84, 0.669], ["C", "2i", 0.1512, 0.7187, 0.2061], ["C", "2i", 0.1771, 0.7041, 0.3308], ["C", "2i", 0.1973, 0.0971, 0.9715], ["C", "2i", 0.235, 0.9584, 0.8921], ["C", "2i", 0.26, 0.5848, 0.1127], ["C", "2i", 0.2607, 0.5585, 0.7522], ["C", "2i", 0.2722, 0.7103, 0.7084], ["C", "2i", 0.3098, 0.174, 0.9467], ["C", "2i", 0.3093, 0.5571, 0.3622], ["C", "2i", 0.3855, 0.8945, 0.7859], ["C", "2i", 0.3925, 0.4375, 0.1441], ["C", "2i", 0.4186, 0.421, 0.2693], ["C", "2i", 0.4319, 0.7392, 0.6999], ["C", "2i", 0.4625, 0.1089, 0.8432], ["C", "2i", 0.5001, 0.9701, 0.7645], ["H", "2i", 0.0473, 0.833, 0.182], ["H", "2i", 0.1204, 0.081, 0.362], ["H", "2i", 0.0807, 0.1447, 0.0543], ["H", "2i", 0.1052, 0.4195, 0.7941], ["H", "2i", 0.1363, 0.3541, 0.2868], ["H", "2i", 0.0941, 0.8069, 0.4054], ["H", "2i", 0.1362, 0.9606, 0.6379], ["H", "2i", 0.1465, 0.899, 0.9137], ["H", "2i", 0.214, 0.3294, 0.5742], ["H", "2i", 0.2418, 0.5944, 0.0148], ["H", "2i", 0.2789, 0.2816, 1.0094], ["H", "2i", 0.3058, 0.1149, 0.5455], ["H", "2i", 0.3284, 0.5485, 0.4596], ["H", "2i", 0.3674, 0.4559, 0.7832], ["H", "2i", 0.3801, 0.0814, 0.3148], ["H", "2i", 0.4771, 0.3343, 0.0701], ["H", "2i", 0.4453, 0.8357, 0.1757], ["N", "2i", 0.305, 0.2285, 0.5115], ["S", "2i", 0.4923, 0.7833, 0.5189]], "relaxed_in": "r²SCAN+rVV10", "starting_structure": "a measured one from the Crystallography Open Database"}, "ground_state": {"method": "r²SCAN+rVV10", "program": "our DFT code", "energy_above_hull_meV_per_atom": 176, "magnetic_order": "none"}, "notes_on_the_results": {"notes": ["The remaining notes are on the crystal's structure and ground state.", "Its volume ends 7% smaller than in the measured structure from which it began. The calculation leaves out thermal and zero-point expansion."]}, "run_times": {"this_property": ["Our DFT code, r²SCAN+rVV10 single point with density of states (76 atoms, 48 k-points, 336-point k-mesh for the density of states): 2.0 min on 16 vCPUs (AMD EPYC)."]}}